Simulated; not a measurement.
{"formula": "SrLaAgZn", "space_group": "F-43m", "property": "orbital make-up of the electronic states", "method": {"name": "r²SCAN, with Löwdin's projections of the states", "program": "our DFT code", "known_error": "In our tests on 61 crystals, our DFT code and VASP agreed within 0.05 eV on a centre and 1 point on a share nine times in ten, but another choice of orbitals often changes a share by 10 to 60% of itself, and typically moves a centre by 0.1 eV, or by 0.3 for an early metal's d and 0.7 for a metal's p."}, "notes": ["Our DFT code projects the states on free atoms' orbitals, made orthogonal by Löwdin's method, and our own script averages over energy, so counts and shares are approximate.", "A shell's centre is the mean energy of the middle 80% of its filled states, over all its element's atoms, and its marks are the means around their 10% and 90% points. Its count includes its share of the bonds, so a formally empty shell has one too.", "In our tests against measurement (in arXiv:1505.05245 and arXiv:2007.11150), r²SCAN put the d states of Zn and Cd 1.6 to 3.2 eV too high.", "Energies are from the Fermi level, and states are counted down to −12 eV, or −17 for La 5d and Zn 3d. A shell may have gaps between its marks, so its centre is a mean and needn't be a level. Weight in a distant band can pull a mark far out, and the centre too.", "Densities of states are of both spins, and are converged to about 5%, except beside narrow peaks and in dips. Those at the Fermi level are averaged over about 0.1 eV, so beside a steep edge they take in its tail.", "The rest of the states lies in shells that aren't named, such as most elements' outer s, or in no orbital, as between the atoms. Most metals' empty p shells aren't projected on, so their neighbours' counts and shares take in part of that weight.", "The empty d shell of Sr is projected on for the shares, and not for the counts.", "The d shells of Sr and La are wide enough to take in part of the neighbours' states, so their weight in the filled states and at the Fermi level can be too high.", "The f shell of La is empty in the free atom, so its count is mixed in from other states, and its weight in the filled states and at the Fermi level depends much on the projection."], "values": {"filled_shells": {"La 5d": {"electrons_per_atom": 2.8, "centre_eV": -1.44, "lower_mark_eV": -4.3, "upper_mark_eV": -0.2}, "La 4f": {"electrons_per_atom": 0.1, "centre_eV": -1.06, "lower_mark_eV": -4.6, "upper_mark_eV": -0.1}, "Ag 4d": {"electrons_per_atom": 9.8, "centre_eV": -4.9, "lower_mark_eV": -5.1, "upper_mark_eV": -4.7}, "Zn 3d": {"electrons_per_atom": 10.0, "centre_eV": -7.18, "lower_mark_eV": -7.2, "upper_mark_eV": -7.1}}, "states_at_the_fermi_level_per_eV_per_atom": 0.74, "mean_states_per_eV_per_atom_in_ranges_from_the_fermi_level": {"−1.5 to 0 eV": 0.63, "−0.3 to 0 eV": 0.84, "0 to 0.3 eV": 0.67, "0 to 1.5 eV": 0.79}, "shares_at_the_fermi_level_percent": {"La 5d": 42, "Sr 4d": 20, "La 4f": 5, "Ag 4d": 2, "the rest": 30}, "states_at_the_fermi_level_per_eV_per_atom_of_its_element": {"Sr 4d": 0.6, "La 5d": 1.25, "La 4f": 0.14, "Ag 4d": 0.059, "Zn 3d": 0.007}}, "structure": {"cell": {"a": 7.648}, "sites": [["Sr", "4a", 0, 0, 0], ["La", "4b", 0.5, 0.5, 0.5], ["Ag", "4c", 0.25, 0.25, 0.25], ["Zn", "4d", 0.75, 0.75, 0.75]], "relaxed_in": "r²SCAN", "starting_structure": "a calculated one from the Alexandria database"}, "ground_state": {"method": "r²SCAN", "program": "our DFT code", "energy_above_hull_meV_per_atom": 72, "magnetic_order": "none"}, "notes_on_the_results": {"notes": ["Within 1.5 eV of the Fermi level the density of states, per eV and atom and averaged over about 0.1 eV, is highest (1.51) at the upper end of that range. Within 1.5 eV of the Fermi level it is lowest (0.16) at the lower end of that range."]}, "run_times": {"this_property": ["Our DFT code, r²SCAN single point with density of states, 2 runs (4 atoms, 8×8×8 k-mesh, 15×15×15 k-mesh for the density of states): 37 s each on 4 vCPUs (Intel Xeon).", "Of these, the runs added for the analysis of the shells (methods run: r²SCAN) used 2.5 vCPU-minutes.", "Of these, the runs added for the analysis of the Fermi level (methods run: r²SCAN) used 2.5 vCPU-minutes.", "A calculation may also rest on runs that weren't added for it."]}}